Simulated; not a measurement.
{"formula": "Zr2RuIn", "space_group": "P2/m", "property": "orbital make-up of the electronic states", "method": {"name": "r²SCAN, with Löwdin's projections of the states", "program": "our DFT code", "known_error": "In our tests on 61 crystals, our DFT code and VASP agreed within 0.05 eV on a centre and 1 point on a share nine times in ten, but another choice of orbitals often changes a share by 10 to 60% of itself, and typically moves a centre by 0.1 eV, or by 0.3 for an early metal's d and 0.7 for a metal's p."}, "notes": ["Our DFT code projects the states on free atoms' orbitals, made orthogonal by Löwdin's method, and our own script averages over energy, so counts and shares are approximate.", "A shell's centre is the mean energy of the middle 80% of its filled states, over all its element's atoms, and its marks are the means around their 10% and 90% points. Its count includes its share of the bonds, so a formally empty shell has one too.", "Energies are from the Fermi level, and states are counted down to −12 eV, or −17 for Zr 4d, In 5s and In 5p. A shell may have gaps between its marks, so its centre is a mean and needn't be a level. Weight in a distant band can pull a mark far out, and the centre too.", "Densities of states are of both spins, and are converged to about 5%, except beside narrow peaks and in dips. Those at the Fermi level are averaged over about 0.1 eV, so beside a steep edge they take in its tail.", "The rest of the states lies in shells that aren't named, such as most elements' outer s, or in no orbital, as between the atoms. Most metals' empty p shells aren't projected on, so their neighbours' counts and shares take in part of that weight.", "These states are calculated without spin–orbit coupling, which would split In 5p."], "structure": {"cell": {"a": 3.18, "b": 3.169, "c": 7.916, "beta": 91.61}, "sites": [["Zr", "2m", 0.4818, 0, 0.2113], ["Ru", "1b", 0, 0.5, 0], ["In", "1f", 0, 0.5, 0.5]], "relaxed_in": "r²SCAN", "starting_structure": "a calculated one from the Alexandria database"}, "values": {"filled_shells": {"Zr 4d": {"electrons_per_atom": 3.0, "centre_eV": -2.32, "lower_mark_eV": -4.4, "upper_mark_eV": -0.4}, "Ru 4d": {"electrons_per_atom": 7.3, "centre_eV": -2.83, "lower_mark_eV": -4.0, "upper_mark_eV": -1.4}, "In 5s": {"electrons_per_atom": 1.1, "centre_eV": -6.07, "lower_mark_eV": -8.3, "upper_mark_eV": -2.7}, "In 5p": {"electrons_per_atom": 2.4, "centre_eV": -2.71, "lower_mark_eV": -6.5, "upper_mark_eV": -0.7}}, "states_at_the_fermi_level_per_eV_per_atom": 0.69, "mean_states_per_eV_per_atom_in_ranges_from_the_fermi_level": {"−1.5 to 0 eV": 0.66, "−0.3 to 0 eV": 0.67, "0 to 0.3 eV": 0.61, "0 to 1.5 eV": 0.89}, "shares_at_the_fermi_level_percent": {"Zr 4d": 71, "Ru 4d": 14, "In 5p": 8, "the rest": 8}, "states_at_the_fermi_level_per_eV_per_atom_of_its_element": {"Zr 4d": 0.97, "Ru 4d": 0.37, "In 5s": 0.009, "In 5p": 0.21}}, "ground_state": {"method": "r²SCAN", "program": "our DFT code", "energy_above_hull_meV_per_atom": 93, "magnetic_order": "none"}, "notes_on_the_results": {"notes": ["Within 1.5 eV of the Fermi level the density of states, per eV and atom and averaged over about 0.1 eV, is highest (1.22) at +0.45 eV. Within 1.5 eV of the Fermi level it is lowest (0.46) at −0.50 eV."]}, "run_times": {"this_property": ["Our DFT code, r²SCAN single point with density of states (4 atoms, 605 k-points, 3,969-point k-mesh for the density of states): 20 s on 16 vCPUs (AMD EPYC)."]}}